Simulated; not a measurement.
{"formula": "C4H10AuO2PSe2", "space_group": "Iba2", "property": "Mössbauer parameters", "of": {"nucleus": "197Au"}, "method": {"name": "r²SCAN+rVV10", "program": "dft", "known_error": "Those of linear gold(I) were 11 to 38% too small, and those of square-planar gold(III) up to 1.9 mm/s off, most of all where the measured one is near zero."}, "notes": ["Spin–orbit coupling is left out, which can move the gradients at and beside Au. In our tests it moved some heavy elements' by next to nothing, and Bi's in Bi₂Se₃ by over half.", "The remaining notes are on the crystal's structure and ground state.", "In our tests on compounds of Rh, Ir, Pd, Pt or Au with oxygen or a halogen, the gap in r²SCAN+rVV10 was typically 30 to 50% narrower than HSE06's, which may itself be too wide.", "With spin–orbit coupling a gap in r²SCAN+rVV10 is usually too narrow, so it needn't be nearer the real one than the gap without."], "caution": "The crystal's structure or ground state is in some doubt; see the notes after the results.", "structure": {"cell": {"a": 8.687, "b": 18.321, "c": 11.77}, "sites": [["Au", "4a", 0, 0, -0.0004], ["Au", "4a", 0, 0, 0.2485], ["H", "8c", -0.0048, 0.3895, 0.2913], ["H", "8c", 0.0019, 0.2186, 0.5831], ["H", "8c", 0.0122, 0.1508, 0.9753], ["H", "8c", 0.0638, 0.274, 0.3986], ["H", "8c", 0.0585, 0.4481, 0.1799], ["H", "8c", 0.1127, 0.3103, 0.9475], ["H", "8c", 0.1115, 0.2428, 0.8388], ["H", "8c", 0.1847, 0.2942, 0.219], ["H", "8c", 0.2528, 0.3592, 0.1186], ["H", "8c", 0.224, 0.1241, 0.7655], ["C", "8c", 0.047, 0.3913, 0.2069], ["C", "8c", 0.06, 0.2024, 0.0065], ["C", "8c", 0.056, 0.2609, 0.917], ["C", "8c", 0.1991, 0.3524, 0.2018], ["P", "8c", 0.2266, 0.3799, 0.6049], ["O", "8c", 0.0562, 0.3538, 0.6283], ["O", "8c", 0.2204, 0.1907, 0.0376], ["Se", "8c", 0.1494, 0.1116, 0.2657], ["Se", "8c", 0.2237, 0.4752, 0.4935]], "relaxed_in": "r²SCAN+rVV10", "starting_structure": "a measured one from the Crystallography Open Database"}, "values": {"sites": {"Au1": {"isomer_shift_mm_per_s": null, "quadrupole_splitting_mm_per_s": -4.43, "Vzz_1e21_V_per_m2": -38.0, "asymmetry": 0.79, "Vzz_axis": "towards a neighbouring Se"}, "Au2": {"isomer_shift_mm_per_s": null, "quadrupole_splitting_mm_per_s": -3.94, "Vzz_1e21_V_per_m2": -36.3, "asymmetry": 0.38, "Vzz_axis": "towards a neighbouring Se"}}}, "ground_state": {"method": "r²SCAN+rVV10", "program": "dft", "energy_above_hull_meV_per_atom": 108, "magnetic_order": "none"}, "notes_on_the_results": {"notes": ["The parameters are for atoms at rest. Velocities are for the γ ray of 77.3 keV. The splitting has the sign of eQVzz, for the ground level's tabulated quadrupole moment Q of +547 mb (Stone, IAEA, INDC(NDS)-0833, 2021). A site's number counts its element's sites in the structure's order.", "At Au1 the isomer shift comes out as +1.64 mm/s.", "At Au2 the isomer shift comes out as +1.38 mm/s.", "By Löwdin's projections in the DFT code, Au1's d orbitals hold 9.72 electrons, and dxy + dx²−y² − (dxz + dyz)/2 − dz² is +0.19, with z along the axis of Vzz; Au2's d orbitals hold 9.73 electrons, and dxy + dx²−y² − (dxz + dyz)/2 − dz² is +0.20, with z along the axis of Vzz. These counts move charge from anions to cations, so they compare only between sites with like neighbours, and to about 0.03 electron. A positive imbalance makes Vzz more positive, but uneven p orbitals, which aren't counted, often outweigh it.", "The isomer shift is against a source in Pt, from the density at the nucleus by a straight line that is fitted to the measured shifts of 12 sites. It misses those by nearly a fifth of their range, so the shift isn't given as a value.", "The remaining notes are on the crystal's structure and ground state.", "Its volume ends 7% smaller than in the measured structure from which it began. The calculation leaves out thermal and zero-point expansion.", "The ground state's band edges weren't searched for again with spin–orbit coupling, so its gap with that may be too wide."]}, "run_times": {"this_property": ["r²SCAN+rVV10 single point with electric field gradients (80 atoms, 48 k-points): 4.3 min on 4 vCPUs (Intel Xeon).", "r²SCAN+rVV10 single point (80 atoms, 48 k-points): 86 s on 16 vCPUs (AMD EPYC).", "Together these used 40 vCPU-minutes."]}}